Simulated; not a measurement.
{"formula": "CoGeTe", "space_group": "Pbca", "property": "point defect", "of": {"defect": "I on Te's site"}, "method": {"name": "r²SCAN supercell at one k-point, searched from several starting structures in PBEsol, corrected for its size, and set against HSE06's band edges", "program": "VASP 6.6.1, with our DFT code for the band edges and the permittivity, and pydefect 0.10.1 for the correction"}, "notes": ["I₂ is taken as no richer than at 1000 K and 1 bar, and all else is at 0 K.", "Only the nearest neighbours are listed, so longer bonds may be left out. HSE06 may make the gap of a non-magnetic compound of Co far too wide, as it does pyrite's by over 1 eV, so levels may lie nearer one edge or both than is given. The edges' error also passes into the formation energies of charged states, and of those with a shallow or localised carrier."], "caution": "Some of these results are doubtful; see the notes after them.", "structure": {"cell": {"a": 6.168, "b": 6.208, "c": 11.128}, "sites": [["Co", "8c", 0, 0.1105, 0.1108], ["Ge", "8c", 0.1631, 0.2256, 0.9315], ["Te", "8c", 0.1184, 0.0093, 0.6755]], "relaxed_in": "r²SCAN", "starting_structure": "a calculated one from the Materials Project"}, "values": {"host_band_gap_eV": 0.79, "stable_charges": [1, 0], "transition_levels": [{"charges": "+1/0", "above_valence_band_eV": 0.78, "below_conduction_band_eV": 0.01, "kind": "shallow donor"}], "formation_energy_with_fermi_level_at_valence_band_top_eV": {"+1": 1.2, "0": 1.98}, "formation_energy_with_fermi_level_in_mid_gap_eV": 1.6, "growth_for_these_energies": {"favours_the_defect": "most", "chemical_potentials_from_elements_at_0_K_eV": {"I": -1.06, "Te": -0.21}, "in_equilibrium_with": ["the phases into which the crystal would decompose, in its place", "I₂ gas at 1000 K and 1 bar", "solid CoGe (structure by analogy)", "solid CoTe₂ from the Materials Project", "solid Co₂Ge₃Te₃ from the Materials Project"]}}, "ground_state": {"method": "r²SCAN", "program": "our DFT code", "energy_above_hull_meV_per_atom": 18, "magnetic_order": "none"}, "notes_on_the_results": {"notes": ["Charges from +1 to −1 were calculated, in a supercell of 96 atoms whose images lie 12.4 Å apart. There, at one mean-value k-point, away from Γ, VASP relaxed ten defect structures with PBEsol, and then, with r²SCAN, the best at each charge that the defect held. A relaxation stops, often at its first step in the second functional, once it is predicted to gain under 4 meV more in the first or 8 meV in the second, and that gain is counted. One that runs out of steps may have up to 50 meV left. The size correction (after Kumagai and Oba) uses a static permittivity of 31 to 33 by axis, from our DFT code's perturbation theory with r²SCAN. That functional gives this crystal a direct gap of only 0.34 eV, so the permittivity is a rough one, from a coarse k-mesh that avoids the points of high symmetry.", "Aligned by the mean electrostatic potential, HSE06's valence-band top lies 0.23 eV below r²SCAN's, and its conduction-band bottom 0.33 eV above r²SCAN's, whose gap is 0.23 eV with the supercell's settings. These values leave out spin–orbit coupling, which hardly changes the ground state's gap. Unless it is said below, a deep level stays put while those edges move, so its depth changes by that edge's shift.", "The level (+1/0) is shallow: no deeper state of its electron was found by a search that began in PBEsol, and a hydrogen-like model with a calculated band mass of 0.74 free-electron masses binds it by roughly 0.01 eV.", "At a charge of +1, it has 3 Co at 2.59 Å and 1 Ge at 2.92 Å, where Te had 3 Co at 2.57 to 2.60 Å and 1 Ge at 2.75 Å.", "These energies put the crystal 18 meV per atom above its competing phases of other formulas, which is within the functional's error, so it is taken as level with them, which narrows the chemical potentials' range or fixes them.", "This method can miss carriers that trap themselves on low-spin Co in its oxides, so it may miss one on Co here, and a shallow level may in truth be deep. At a charge of −1 the extra electrons spread widely from each of the search's usual starting structures that settled in PBEsol, whose conduction band lies too low. So four distorted starting structures were relaxed again at a k-point where that band lies 0.30 eV higher. None gave a settled structure with those electrons localised in the gap. A DX centre isn't ruled out.", "The remaining notes are on the crystal's structure and ground state.", "The ground state's band edges weren't searched for again with spin–orbit coupling, so its gap with that may be too wide.", "In r²SCAN, a gap as narrow as this crystal's is often half the real one, or less."], "on_the_method": {"known_error": "Twenty donors' levels were 0.15 eV from measured ones on average, but the seven deeper than 0.1 eV were 0.4 off and the worst 1.4; formation energies were 0.5 eV off for Schottky and Frenkel pairs, nearly all in halides, and a like calculation of neutral oxygen vacancies was 0.8 eV off."}}, "run_times": {"this_property": ["Our DFT code, r²SCAN single point (24 atoms, 24 k-points): 14 s on 4 vCPUs (AMD EPYC).", "Our DFT code, HSE06 single point with band energies, 3 runs (24 atoms, 54 k-points): from 6.4 min (bands at 4 k-points) to 9.2 min (bands at 10 k-points) on 32 vCPUs (AMD EPYC), summing to 24 min.", "Our DFT code, HSE06 single point (24 atoms, 54 k-points): 3.9 min on 32 vCPUs (AMD EPYC).", "Our DFT code, r²SCAN single point with band energies (24 atoms, 75 k-points, bands at 4 k-points): 10 s on 16 vCPUs (AMD EPYC).", "Our DFT code, r²SCAN DFPT permittivity and Born charges with their ground state (24 atoms, 18 k-points): 14 min on 16 vCPUs (AMD EPYC).", "Our DFT code, r²SCAN DFPT Γ-point phonons with their ground state (24 atoms, 18 k-points): 1.7 h on 16 vCPUs (AMD EPYC).", "pydefect, finite-size charge corrections, 9 runs: 2 to 4 s each on 4 vCPUs, summing to 23 s.", "Its runs, timed or not, include those on the perfect crystal, and any on an element, but not those behind its hull of competing phases."]}}